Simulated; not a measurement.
{"formula": "InAl3As4", "space_group": "P-43m", "property": "a dopant's or impurity's charge states, levels and formation energy", "of": {"defect": "interstitial Ni"}, "series": ["Guests between the atoms in InAl3As4 (P-43m)", "Ni between the atoms in different crystals"], "results": {"r²SCAN": {"method": {"name": "r²SCAN supercell at one k-point, searched from several starting structures in PBEsol, corrected for its size, and set against HSE06's band edges, with the energies of the states that are stable or nearly so from a larger supercell of 96 atoms", "program": "VASP 6.6.1 for the supercells and the alignment of the band edges, and our DFT code for the host's permittivities, gap in HSE06 and competing phases, with our own scripts for the search, the relaxations and the size correction", "known_error": "As it's run here, against 10 measured levels of interstitials (all in Si or Ge), this method was 0.08 eV off on average, or 7% of the gap (18% at worst), where guessing mid-gap is 27% off. Any that it didn't find in the gap (2) count as at its edge. That passed our mark. The tests of the method as it's run here weren't blind: the calculation, and our rules for which values count, were refined after results on those cases had been seen, though nothing was fitted to them. Formation energies were checked only for 8 interstitial 3d metals in Si, and were 0.43 eV (16%) from measured ones on average, and mostly too low.", "formation_energies": "They are VASP's, all raised by 0.03 eV, which is our DFT code's difference from it on single points at a charge of 0, each with its own elements. That is because VASP's PAW files here are lighter."}, "values": {"host_band_gap_in_HSE06_eV": 2.15, "stable_charges": [2, 1, 0], "transition_levels": [{"charges": "+2/+1", "above_valence_band_eV": 0.05, "below_conduction_band_eV": 2.1}, {"charges": "+1/0", "above_valence_band_eV": 0.61, "below_conduction_band_eV": 1.54}], "formation_energy_with_fermi_level_at_valence_band_top_eV": {"+3": 1.44, "+2": 0.97, "+1": 1.02, "0": 1.64, "-1": 3.98, "-2": 6.11}, "formation_energy_with_fermi_level_in_mid_gap_eV": 1.64, "growth_for_these_energies": {"favours_the_defect": "most", "chemical_potentials_from_elements_at_0_K_eV": {"Ni": -0.35}, "in_equilibrium_with": ["the phases into which the crystal would decompose, in its place", "solid Ni₁₁As₈ from the Materials Project", "solid AlAs from the Materials Project", "solid NiAl from the Materials Project"]}, "unpaired_electrons": {"+2": 2, "+1": 1, "0": 0}, "capture_of_a_carrier": {"charge_before": 1, "captures": "electron", "zero_phonon_line_eV": 1.54, "relaxation_energy_eV": 0.18, "mean_phonon_energy_meV": 32, "huang_rhys_factor": 5.4, "classical_barrier_to_nonradiative_capture_eV": 2.64, "emission_peak_if_radiative_eV": 1.36, "emission_width_at_300_K_eV": 0.24}}, "bader_charges": {"method": "Bader's partition of r²SCAN's density in our DFT code, on VASP's structures and spins, in units of e. They are usually much smaller than formal charges.", "by_the_cell's_charge": {"+2": {"guest": 0.35, "nearest_neighbours": [{"element": "Al", "count": 1, "mean_charge": 2.09, "in_the_perfect_crystal": 2.09}, {"element": "As", "count": 4, "mean_charge": -1.68, "in_the_perfect_crystal": -1.78}]}, "+1": {"guest": -0.08, "nearest_neighbours": [{"element": "Al", "count": 3, "mean_charge": 2.09, "in_the_perfect_crystal": 2.09}, {"element": "As", "count": 3, "mean_charge": -1.65, "in_the_perfect_crystal": -1.78}]}, "0": {"guest": -0.43, "nearest_neighbours": [{"element": "Al", "count": 3, "mean_charge": 2.1, "in_the_perfect_crystal": 2.09}, {"element": "As", "count": 3, "mean_charge": -1.69, "in_the_perfect_crystal": -1.78}]}}}, "second_code": {"method": "Our DFT code repeated the stable states in r²SCAN as single points on VASP's structures and spins, with its own PAW files and its own energies of the elements. It then searched each for a lower electronic state, with the spin free and the atoms held. The structures, the band edges, any change in a larger supercell and any hydrogen-like estimate are taken from the first calculation, so those aren't checked.", "levels_above_valence_band": {"(+2/+1)": {"VASP_eV": 0.05, "dft_eV": 0.07, "difference_as_percent_of_the_gap": 0.7}, "(+1/0)": {"VASP_eV": 0.61, "dft_eV": 0.65, "difference_as_percent_of_the_gap": 1.6}}, "formation_energy_from_the_elements_in_mid_gap": {"VASP_eV": 1.26, "dft_eV": 1.29, "difference_as_percent": 2.4}, "search_by_charge": {"+2": "It found no state more than 0.05 eV lower.", "+1": "It found no state more than 0.05 eV lower.", "0": "It found no state more than 0.05 eV lower."}}, "g0w0": {"method": "Our DFT code ran G₀W₀ from r²SCAN, without spin–orbit coupling, on the host's own cell, with a k-mesh of 3×3×3, and on the defect's closed shells, with the supercell's 48 sites and one k-point. A closed shell's quasiparticle gives the level with the atoms held, and our own code corrects that for the cell's size, taking its charge as a point. VASP's energy of the relaxation that follows is added where an electron leaves, and subtracted where one arrives. A level that takes several electrons at once is the mean of its steps. These levels weren't converged in the cell's size or checked against measurements, and a d or f level can depend strongly on the functional from which G₀W₀ starts.", "host's_gap_eV": 2.34, "levels": {"(+1/0)": {"r²SCAN's_level_as_percent_of_HSE06's_gap": 28, "G₀W₀'s_level_above_its_valence_band_eV": 0.8, "as_percent_of_its_gap": 34, "steps": [{"from_charge": 0, "to_charge": 1, "G₀W₀'s_level_with_the_atoms_held_eV": 0.58, "r²SCAN's_relaxation_energy_eV": 0.18, "change_in_a_larger_supercell_eV": 0.03}]}}}}, "HSE06": {"method": {"name": "HSE06 supercell at one k-point, with the atoms relaxed from where r²SCAN left them after a search in PBEsol, and also from where the other hybrid did, and corrected for its size, with r²SCAN's changes of energy in a larger supercell of 96 atoms", "program": "Our DFT code, after the semilocal runs in VASP 6.6.1, with our own scripts for the search, the relaxations and the size correction", "known_error": "As it's run here, against 9 measured levels of interstitials (all in Si or Ge), this method was 0.13 eV off on average, or 12% of the gap (28% at worst), where guessing mid-gap is 26% off. Any that it didn't find in the gap (2) count as at its edge. That missed our pass mark, since it lacked over a fifth of the levels. It gave no value for 1 more. The tests of the method as it's run here weren't blind: the calculation, and our rules for which values count, were refined after results on those cases had been seen, though nothing was fitted to them."}, "values": {"host_band_gap_eV": 2.15, "stable_charges": [1, 0], "transition_levels": [{"charges": "+1/0", "above_valence_band_eV": 0.98, "below_conduction_band_eV": 1.17}], "capture_of_a_carrier": {"charge_before": 1, "captures": "electron", "zero_phonon_line_eV": 1.17, "relaxation_energy_eV": 0.41, "mean_phonon_energy_meV": null, "huang_rhys_factor": null, "classical_barrier_to_nonradiative_capture_eV": null, "emission_peak_if_radiative_eV": 0.76, "emission_width_at_300_K_eV": null}}}, "DD-RSH-CAM": {"method": {"name": "DD-RSH-CAM supercell at one k-point, with the atoms relaxed from where r²SCAN left them after a search in PBEsol, and also from where the other hybrid did, and corrected for its size, with r²SCAN's changes of energy in a larger supercell of 96 atoms", "program": "Our DFT code, after the semilocal runs in VASP 6.6.1, with our own scripts for the search, the relaxations and the size correction", "known_error": "As it's run here, against 9 measured levels of interstitials (all in Si or Ge), this method was 0.23 eV off on average, or 20% of the gap (54% at worst), and mostly too high, where guessing mid-gap is 26% off. Any that it didn't find in the gap (2) count as at its edge. That missed our pass mark, since it lacked over a fifth of the levels. It gave no value for 1 more. The tests of the method as it's run here weren't blind: the calculation, and our rules for which values count, were refined after results on those cases had been seen, though nothing was fitted to them."}, "values": {"host_band_gap_eV": 2.26, "stable_charges": [2, 1, 0], "further_charges_may_be_stable": true, "transition_levels": [{"charges": "+2/+1", "above_valence_band_eV": 0.67, "below_conduction_band_eV": 1.58}, {"charges": "+1/0", "above_valence_band_eV": null, "below_conduction_band_eV": null}], "capture_of_a_carrier": {"charge_before": 2, "captures": "electron", "zero_phonon_line_eV": 1.58, "relaxation_energy_eV": 0.16, "mean_phonon_energy_meV": 33, "huang_rhys_factor": 4.9, "classical_barrier_to_nonradiative_capture_eV": 3.04, "emission_peak_if_radiative_eV": 1.42, "emission_width_at_300_K_eV": 0.23}}}}, "agreement": "The functionals r²SCAN, HSE06 and DD-RSH-CAM agree that this defect can turn positive (a donor level), but not on its charges: in r²SCAN and DD-RSH-CAM it is stable at a charge of +2, +1 and 0; in HSE06 at +1 and 0. A level counts here however deep it is, and needn't dope the crystal. Further charges may be stable in DD-RSH-CAM. Of the levels that can be compared, (+2/+1) differs most: r²SCAN and DD-RSH-CAM put it 2% and 30% of the way up their gaps, and differ by 28% of the gap. Levels that aren't settled in DD-RSH-CAM are left out of this comparison, and may differ more. These results aren't independent: the hybrids start from r²SCAN's structures and spins, or from each other's, and try no other charge, and r²SCAN takes HSE06's band edges.", "formation_energy_from_the_elements_in_mid_gap": {"about": "The guest comes from its element at 0 K, and any atom that it replaces returns to its own, so no compound limits their chemical potentials. The Fermi level is in the middle of HSE06's gap, and each method has its own lowest charge there. The elements have r²SCAN's structures and magnetic orders in each method, but for weak moments and moves worth under 0.05 eV, and any change that r²SCAN found in a larger supercell is added in each, except as the notes on HSE06 say. Unless it's noted otherwise, the r²SCAN and rev-vdW-DF2 values are VASP's, shifted by our DFT code's difference from it on single points in r²SCAN. The HSE06 value comes from the same code and supercells as its levels, with no dispersion forces. The rev-vdW-DF2 value comes from single points in VASP on r²SCAN's structures and spins, at each charge within 0.5 eV of the lowest in r²SCAN. HSE06's and rev-vdW-DF2's formation energies haven't been checked against measurements. HSE06's value rests on elemental Ni, and a hybrid is poorly suited to a magnetic metal.", "r²SCAN": {"program": "VASP, shifted towards our DFT code", "charge": 0, "energy_eV": 1.29}, "HSE06": {"program": "our DFT code", "charge": 0, "energy_eV": 1.0, "by_charge_with_fermi_level_at_valence_band_top_eV": {"+1": 0.02, "0": 1.0}}, "rev-vdW-DF2": {"program": "VASP, shifted towards our DFT code", "charge": 0, "energy_eV": 1.21}, "agreement": {"on_the_sign": "they agree", "spread_eV": 0.29, "spread_as_percent_of_the_mean_size": 25}}, "explaining_quantities": {"about": "These are for the first supercell, and the charges that came out stable, except those whose energy is only an estimate. Each functional relaxes from the last one's structure, and stops once it's predicted to gain under 8 meV more (16 in r²SCAN, after its first step), so distances may be a few hundredths of an Å off its own minimum, or still the last one's. One k-point can split bonds that should be equal, by as much as 6% for a soft centre in a narrow gap, and so a splitting of that size doesn't show a real distortion. A guest's move off its site may be false too. Orbitals are Kohn–Sham ones at the supercell's one k-point, which misses the band edges, and count from that functional's own valence-band top with no correction for the cell's charge, so they aren't transition levels. The nearest atoms needn't all be bonded.", "host_band_edges_on_r²SCAN's_structure_with_the_mean_potentials_aligned": {"r²SCAN": {"valence_band_top_eV": 0.0, "conduction_band_bottom_eV": 1.87}, "HSE06": {"valence_band_top_eV": -0.21, "conduction_band_bottom_eV": 1.94}}, "host_static_permittivity_in_r²SCAN_principal_values": [11.2, 11.2, 11.2], "r²SCAN": {"moments_and_shares": "within VASP's atomic spheres", "by_charge": {"+2": {"nearest_atoms_Å": {"As": [2.37, 2.44, 2.45, 2.45], "Al": [2.86, 2.9, 2.92]}, "largest_move_of_a_host_atom_Å": 0.14, "the_cell's_moment_μB": 2, "moment_on_the_guest_μB": 1.1, "highest_filled_orbital": {"eV": -0.43, "percent_on_the_guest": 32}, "lowest_empty_orbital": {"eV": 0.19, "percent_on_the_guest": 65}}, "+1": {"nearest_atoms_Å": {"As": [2.31, 2.37, 2.38], "Al": [2.54, 2.55, 2.59]}, "largest_move_of_a_host_atom_Å": 0.13, "the_cell's_moment_μB": 1, "moment_on_the_guest_μB": 0.64, "highest_filled_orbital": {"eV": -0.19, "percent_on_the_guest": 59}, "lowest_empty_orbital": {"eV": 0.54, "percent_on_the_guest": 72}}, "0": {"no_atom_moved_in_this_functional": true, "nearest_atoms_Å": {"As": [2.36, 2.36, 2.37], "Al": [2.47, 2.47, 2.48]}, "largest_move_of_a_host_atom_Å": 0.11, "the_cell's_moment_μB": 0, "highest_filled_orbital": {"eV": 0.45, "percent_on_the_guest": 72}, "lowest_empty_orbital": {"eV": 2.15, "percent_on_the_guest": 14}}}}, "HSE06": {"moments_and_shares": "Hirshfeld's and Voronoi's, in our DFT code", "by_charge": {"+1": {"nearest_atoms_Å": {"As": [2.46, 2.46, 2.48, 2.49], "Al": [2.87, 2.88, 2.9, 2.93, 2.96, 2.99]}, "largest_move_of_a_host_atom_Å": 0.13, "the_cell's_moment_μB": 1, "moment_on_the_guest_μB": 0.9, "highest_filled_orbital": {"eV": -0.31, "percent_on_the_guest": 22}, "lowest_empty_orbital": {"eV": 2.16, "percent_on_the_guest": 49}}, "0": {"nearest_atoms_Å": {"As": [2.36, 2.37, 2.37], "Al": [2.46, 2.46, 2.47]}, "largest_move_of_a_host_atom_Å": 0.1, "the_cell's_moment_μB": 0, "highest_filled_orbital": {"eV": 0.19, "percent_on_the_guest": 39}, "lowest_empty_orbital": {"eV": 2.46, "percent_on_the_guest": 6}}}}, "DD-RSH-CAM": {"moments_and_shares": "Hirshfeld's and Voronoi's, in our DFT code", "by_charge": {"+2": {"nearest_atoms_Å": {"As": [2.45, 2.47, 2.48, 2.48], "Al": [2.94, 2.96, 2.98, 3.0, 3.0, 3.01]}, "largest_move_of_a_host_atom_Å": 0.17, "the_cell's_moment_μB": 2, "moment_on_the_guest_μB": 1.79, "highest_filled_orbital": {"eV": -0.58, "percent_on_the_guest": 1}, "lowest_empty_orbital": {"eV": 2.12, "percent_on_the_guest": 28}}, "+1": {"nearest_atoms_Å": {"As": [2.46, 2.48, 2.5, 2.51], "Al": [2.87, 2.88, 2.9, 2.93, 2.96, 2.99]}, "largest_move_of_a_host_atom_Å": 0.14, "the_cell's_moment_μB": 1, "moment_on_the_guest_μB": 0.98, "highest_filled_orbital": {"eV": -0.44, "percent_on_the_guest": 9}, "lowest_empty_orbital": {"eV": 2.5, "percent_on_the_guest": 5}}}}}, "structure": {"host": {"relaxed_in": "r²SCAN", "relaxed_by": "our DFT code", "cell": {"a": 5.781}, "sites": [["In", "1a", 0, 0, 0], ["Al", "3c", 0, 0.5, 0.5], ["As", "4e", 0.2605, 0.2605, 0.2605]], "starting_structure": "an ordered model of a disordered alloy, made by putting other elements into a structure from the Materials Project or the Crystallography Open Database and relaxing it with the learned potential PET-OMat"}, "defect_in_r²SCAN": {"supercell_vectors_Å": [[-5.781, -5.781, 5.781], [-5.781, 5.781, 5.781], [-5.781, 0.0, -11.561]], "the_16_nearest_atoms_from_the_guest_by_charge_Å": {"+2": [["As", -1.39, 1.34, 1.38], ["As", 1.47, 1.3, -1.46], ["As", -1.33, -1.47, -1.45], ["As", 1.45, -1.47, 1.33], ["Al", 0.06, 2.86, -0.07], ["Al", 0.07, -0.1, 2.9], ["Al", -2.92, -0.1, -0.08], ["Al", 0.05, -0.08, -3.02], ["Al", 3.03, -0.08, -0.05], ["Al", 0.06, -3.04, -0.06], ["As", 1.45, 4.3, 1.35], ["As", -1.35, 4.3, -1.45], ["As", 1.45, 1.32, 4.34], ["As", -4.36, 1.31, -1.46], ["As", -1.35, -1.48, 4.36], ["As", -4.37, -1.48, 1.35]], "+1": [["As", -1.89, -0.94, -0.94], ["As", 0.99, 1.93, -0.95], ["As", 1.0, -0.95, 1.94], ["Al", -0.35, -2.48, 0.46], ["Al", -0.36, 0.47, -2.48], ["Al", 2.51, 0.45, 0.45], ["As", -1.77, 1.82, 1.83], ["Al", -3.35, 0.48, 0.48], ["Al", -0.42, 3.39, 0.48], ["Al", -0.41, 0.48, 3.4], ["As", 1.0, -0.94, -3.94], ["As", 1.01, -3.95, -0.94], ["As", 4.0, -0.93, -0.93], ["In", 2.5, -2.43, -2.44], ["As", -1.79, 1.84, -3.94], ["As", -1.77, -3.96, 1.82]], "0": [["As", 0.91, 1.97, -0.91], ["As", 0.9, -0.92, 1.98], ["As", -1.99, -0.92, -0.9], ["Al", -0.49, 0.47, -2.37], ["Al", 2.37, 0.48, 0.49], ["Al", -0.48, -2.38, 0.47], ["As", -1.86, 1.85, 1.86], ["Al", -0.51, 3.41, 0.51], ["Al", -3.42, 0.49, 0.5], ["Al", -0.5, 0.5, 3.43], ["As", 3.9, -0.89, -0.88], ["As", 0.89, -0.9, -3.9], ["As", 0.9, -3.91, -0.89], ["In", 2.41, -2.4, -2.39], ["As", -1.87, 1.86, -3.88], ["As", 3.88, 1.86, 1.87]]}}}, "notes": {"on all the methods": ["Charges from +4 to −2 were calculated, in a supercell of 48 atoms whose images lie 10.0 Å apart. There, at one mean-value k-point, away from Γ, VASP relaxed 187 defect structures with PBEsol, and then, with r²SCAN, the best at each charge that the defect held. A relaxation stops, often at its first step in the second functional, once it is predicted to gain under 4 meV more in the first or 8 meV in the second (16 after its first step), and that gain is counted. One that runs out of steps may have up to 50 meV left. The size correction (after Kumagai and Oba) uses a static permittivity of 11.2. Of the structures in PBEsol, 120 began from random places, at charges of +2, +1, 0, −1 and −2, and five of these came to no usable end. An earlier best structure at each such charge was also relaxed further in PBEsol, towards a tolerance of 0.2 meV. Where PBEsol left other forms near the best there, the lowest few were relaxed in r²SCAN too. Last, nine in PBEsol began from the best structure of a nearby charge. That stage, with its finds carried to nearby charges, lowered the first supercell's own state by 0.09 eV at −1 and 0.22 eV at −2. Since the first supercell's size can decide between close structures, three more of them, at charges of +2 and 0, were relaxed in r²SCAN in a larger one too. No clearly lower state came of that.", "Only its likeliest places and some random ones were calculated, so a lower one may have been missed.", "A guest that takes a host atom's site, and leaves that atom between the others, can count as this defect too, but the search often misses such forms. The values aren't compared with those of the two as separate defects, which may cost less.", "Only the nearest neighbours are listed, so longer bonds may be left out.", "Every value leaves out spin–orbit coupling, which in r²SCAN narrows the host's gap by 0.10 eV (5%).", "The host was relaxed with its symmetry kept. On a coarser k-mesh that both codes took, VASP's gap with the supercell's PAW files differs from our DFT code's in HSE06 by +0.001 eV (+0.0%), and in DD-RSH-CAM by +0.015 eV (+0.7%).", "DD-RSH-CAM's share of exact exchange comes from the electronic permittivity in r²SCAN, and wasn't made self-consistent. Fitted to the screening in the random-phase approximation on r²SCAN's bands, its inverse range is 1.19 Å⁻¹.", "The search can still miss a lower structure. In 91 settled defects of a random sample, twelve further random starting structures at each charge that they held lowered the least energy at some Fermi level by over 0.1 eV in 11, in r²SCAN's first supercell. The median of those falls was 0.4 eV (17% of the gap), and the largest 1.9 eV. Counting unstable charges too, 27 of 424 states fell by over 0.1 eV. This record's search had one more round than was tested there, and how often that still misses a structure wasn't measured.", "At a charge of −1 and −2, the search's last stage replaced its earlier state, for a gain of under 0.5 eV. That earlier state could still be the lower in a larger supercell or a hybrid.", "To scale any error here, 0.1 eV is 4.6% of this crystal's gap in HSE06. The tests and other runs of ours that the methods' notes cite mostly used earlier builds of the programs."], "on r²SCAN": ["Aligned by the mean electrostatic potential, HSE06's valence-band top lies 0.21 eV below r²SCAN's, and its conduction-band bottom 0.07 eV above r²SCAN's, whose gap is 1.87 eV with the supercell's settings. Unless it is said below, a deep level stays put while those edges move, so its depth changes by that edge's shift.", "With r²SCAN, VASP also relaxed the states that are stable or nearly so in a larger supercell, of 96 atoms whose images lie 14.2 Å apart, and corrected them likewise. That changed their energies by −0.37 eV at +2, −0.04 eV at +1, −0.01 eV at 0, +0.06 eV at −1 and +0.10 eV at −2. The results include those changes, while the structures and the relaxation that follows a capture are the first cell's. Any other charge takes the change of the nearest one that was repeated. Counting from the valence-band top, the first cell alone gave (+1/0) at 0.58 eV. A still larger cell might move (+2/+1) by up to as much again, either way. For the charge +2 the larger cell seems to have fallen into a lower form. Relaxed again in r²SCAN from HSE06's structure, the first cell reaches a like one, 0.24 eV below its earlier state. So at that charge r²SCAN's structure, orbitals and any capture are that form's, as are any single points on it, while its energy is still the larger cell's.", "No negative state was found to be stable in the gap (though the crossing (0/−2) lies only 0.09 eV inside the conduction band).", "At a charge of +2, with two unpaired electrons and 70% of the atoms' spin on one Ni, it has 4 As at 2.37 to 2.45 Å and 1 Al at 2.86 Å. At a charge of +1, with one unpaired electron and 75% of the atoms' spin on one Ni, it has 3 As at 2.31 to 2.38 Å and 3 Al at 2.54 to 2.59 Å. At a charge of 0, it has 3 As at 2.36 Å and 3 Al at 2.47 Å.", "At a charge of −2 it or the atoms near it can rearrange, but the best such structure that was found misses being stable by 0.17 eV where it comes nearest: it has 3 Al at 2.35 Å, 3 As at 2.43 Å and 1 In at 2.55 Å, and one In atom has moved 0.9 Å towards it.", "These energies put the crystal 11 meV per atom above its competing phases of other formulas, which is within the functional's error, so it is taken as level with them, which narrows the chemical potentials' range or fixes them. From its element at 0 K, whatever else that would form, it costs 0.35 eV less.", "At a charge of +1 the defect can capture an electron from the conduction-band bottom, which frees 1.54 eV. The atoms then move, by 1.4 amu^½ Å in mass-weighted distance, and give 0.18 eV to phonons, so the emission peaks at 1.36 eV. Of that relaxation, 0.04 eV is the correction for the cell's size, mostly for the ions' polarisation beyond it. The motion and its forces are only those within the cell. By the forces that set off that motion, the phonons' mean energy is 32 meV, and so the Huang–Rhys factor is 5.4. That makes the band 0.18 eV wide at half its height in the cold, and 0.24 eV at 300 K. The two states' parabolas cross 2.6 eV up, which is the classical barrier to capture without light. Any error in HSE06's gap passes into these energies. Stiff modes rule the phonons' mean energy, so the Huang–Rhys factor is a lower bound. This isn't the light of a transition within Ni's own d or f shells, which wasn't calculated. In our tests of an earlier version of this method in GaN, emission peaks were 0.15 to 0.9 eV too low, or 4 to 26% of its gap.", "Where Ni has a partly filled d or f shell, its levels are less sure, since r²SCAN misplaces such a shell. That near the valence-band top, and at so high a charge, (+2/+1) may not lie in the gap at all, given the error of the correction for the cell's size.", "With the Fermi level at the valence-band top, the formation energy is 2.93 eV at a charge of +4. By these runs that charge is never stable, and in a larger cell the defect may not keep it.", "At a charge of +3, where it isn't stable, the last carriers may be the band's own, which only so small a cell holds near the defect. The size correction reaches 1.6 eV in the first supercell, so the energy at a charge of +3 is less sure. The level (+2/+1) lies inside r²SCAN's own valence band, and would leave the gap if it moved with that edge to HSE06's.", "The chemical potentials rest on energies at 0 K in r²SCAN, by our DFT code, of the elements, the host and any competing phases, each relaxed within its symmetry and searched for lower magnetic states in small cells. Those phases were picked from lists of known and predicted crystals by earlier calculations and learned potentials' estimates, so one may have been missed. Unmeasured cells that seem to be only the host with a little of the guest weren't counted."], "on HSE06": ["Our DFT code then relaxed the perfect cell and nine of the defect's structures in HSE06, on the same lattice. The perfect cell's atoms moved by up to 0.01 Å, which gained 0.00 eV, and the defect's structures were given the same moves beforehand. The valence-band top and the gap of 2.15 eV are HSE06's by our DFT code for the crystal's own cell, whose atoms were relaxed likewise, but on a k-mesh and with its symmetry kept. That hardly changed the gap.", "At each structure's end our DFT code searched for a lower electronic state, with the net spin free. The atoms were held in that search, so it can miss a state that is lower only once they have moved. For the states that count it found none more than 0.03 eV lower.", "At a charge of +1 the defect was also relaxed from the structure and spin that it has in DD-RSH-CAM, which gave the state that counts, whose gain on relaxing is from there.", "With r²SCAN, VASP also relaxed the states that are stable or nearly so in a larger supercell, of 96 atoms whose images lie 14.2 Å apart, and corrected them likewise. That changed their energies by −0.37 eV at +2, −0.04 eV at +1, −0.01 eV at 0, +0.06 eV at −1 and +0.10 eV at −2. HSE06 wasn't run in that cell, and its energies at those charges are given the same changes. A still larger cell might move a level by up to as much again, either way. Any other charge takes the change of the nearest one that was repeated. An exception is a charge of +2, where HSE06's energy is changed by −0.14 eV instead. There the larger cell seems to have fallen into a lower form that HSE06's cell already has, and whose gain would otherwise count twice. Relaxed in r²SCAN from HSE06's structure, and corrected likewise, the first cell too ends below its earlier energy, by at least the part that is left out.", "As the Fermi level rises through the gap, the defect's charge goes from +1 to 0. (+1/0) lies 0.98 eV above the valence-band top and 1.17 eV below the conduction-band bottom. No negative state was found to be stable in the gap (though the crossing (0/−1) lies only 0.27 eV inside the conduction band).", "Counting from the valence-band top, the study from r²SCAN's energies, in the same gap, has (+2/+1) at 0.05 eV; (+1/0) at 0.61 eV.", "At a charge of +1, with one unpaired electron and 90% of the atoms' spin on one Ni, it has 4 As at 2.46 to 2.49 Å and 6 Al at 2.87 to 2.99 Å. At a charge of 0, it has 3 As at 2.37 Å and 3 Al at 2.47 Å.", "At a charge of −2 it can rearrange, but the best such structure that was found misses being stable by 0.29 eV where it comes nearest: it has 3 Al at 2.35 Å, 3 As at 2.43 Å and 1 In at 2.55 Å, and one In atom has moved 1.0 Å towards it.", "The defect's own relaxation in HSE06 gained 0.15 eV at +4, 0.02 eV at +3, 0.35 eV at +2, 0.01 eV at +1, 0.01 eV at 0, 0.01 eV at −1 and 0.02 eV at −2.", "At a charge of +1 the defect can capture an electron from the conduction-band bottom, which frees 1.17 eV. The atoms then move, by 6.6 amu^½ Å in mass-weighted distance, and give 0.41 eV to phonons, so the emission peaks at 0.76 eV. Of that relaxation, 0.04 eV is the correction for the cell's size, mostly for the ions' polarisation beyond it. The motion and its forces are only those within the cell. Any error in HSE06's gap passes into these energies. So this capture's relaxation probably includes a step from one well to another, which one pair of parabolas doesn't describe, and no phonon energy, Huang–Rhys factor, barrier or width is given. This isn't the light of a transition within Ni's own d or f shells, which wasn't calculated. This hybrid's light, as it's calculated here, wasn't checked against measurement.", "Where Ni has a partly filled d or f shell, its levels are less sure, since its starting structures and spins come from semilocal functionals, and a hybrid too can misplace such a shell."], "on DD-RSH-CAM": ["Our DFT code then relaxed the perfect cell and ten of the defect's structures in DD-RSH-CAM, on the same lattice. The perfect cell's atoms hardly moved. The valence-band top and the gap of 2.26 eV are DD-RSH-CAM's by our DFT code for the crystal's own cell, whose atoms were relaxed likewise, but on a k-mesh and with its symmetry kept. That hardly changed the gap. DD-RSH-CAM's share of exact exchange falls from 100% at short range to 11% at long range, which is the inverse of the crystal's electronic permittivity, and is half way between at 0.4 Å.", "At each structure's end our DFT code searched for a lower electronic state, with the net spin free. The atoms were held in that search, so it can miss a state that is lower only once they have moved. At a charge of 0 that search didn't finish. At a charge of −1 it found a state 0.12 eV lower, with a net moment of 1.0 μB, which isn't counted, since its own run didn't stay in it.", "At a charge of +1 the defect was also relaxed from the structure and spin that it has in HSE06, which gave no clearly lower state that it holds tightly. At a charge of −1 the defect was also relaxed from the structure and spin that it has in HSE06, which gave no clearly lower state that it holds tightly.", "With r²SCAN, VASP also relaxed the states that are stable or nearly so in a larger supercell, of 96 atoms whose images lie 14.2 Å apart, and corrected them likewise. That changed their energies by −0.37 eV at +2, −0.04 eV at +1, −0.01 eV at 0, +0.06 eV at −1 and +0.10 eV at −2. DD-RSH-CAM wasn't run in that cell, and its energies at those charges are given the same changes. A still larger cell might move a level by up to as much again, either way. Any other charge takes the change of the nearest one that was repeated. An exception is a charge of +2, where DD-RSH-CAM's energy is changed by −0.16 eV instead. There the larger cell seems to have fallen into a lower form that DD-RSH-CAM's cell already has, and whose gain would otherwise count twice. Relaxed in r²SCAN from DD-RSH-CAM's structure, and corrected likewise, the first cell too ends below its earlier energy, by at least the part that is left out.", "As the Fermi level rises through the gap, the defect's charge goes from +2 to +1, then 0. (+2/+1) lies 0.67 eV above the valence-band top and 1.58 eV below the conduction-band bottom. (+1/0) isn't settled: at a charge of 0, a further electron may well be held like the one before it, but this method can't show by how much. It isn't known whether the defect can turn negative.", "Counting from the valence-band top, the study from r²SCAN's energies, in HSE06's gap of 2.2 eV, has (+2/+1) at 0.05 eV; (+1/0) at 0.61 eV. That puts (+2/+1) 2.10 eV and (+1/0) 1.54 eV below HSE06's conduction-band bottom.", "At a charge of +2, with two unpaired electrons and 90% of the atoms' spin on one Ni, it has 4 As at 2.45 to 2.48 Å and 3 Al at 2.94 to 2.98 Å. At a charge of +1, with one unpaired electron and 97% of the atoms' spin on one Ni, it has 4 As at 2.46 to 2.51 Å and 6 Al at 2.87 to 2.99 Å.", "At a charge of 0 it can rearrange, but the best such structure that was found misses being stable by 0.37 eV where it comes nearest: it has 3 As at 2.36 Å and 3 Al at 2.46 Å.", "In DD-RSH-CAM some of the charge is in a band at a charge of +4 and +3, so those are left out.", "The defect's own relaxation in DD-RSH-CAM gained 0.75 eV at +2, 0.25 eV at +1, 0.02 eV at 0, 0.09 eV at −1 and 0.02 eV at −2.", "At a charge of +2 the defect can capture an electron from the conduction-band bottom, which frees 1.58 eV. The atoms then move, by 1.5 amu^½ Å in mass-weighted distance, and give 0.16 eV to phonons, so the emission peaks at 1.42 eV. Of that relaxation, 0.04 eV is the correction for the cell's size, mostly for the ions' polarisation beyond it. The motion and its forces are only those within the cell. By the forces that set off that motion, the phonons' mean energy is 33 meV, and so the Huang–Rhys factor is 4.9. That makes the band 0.17 eV wide at half its height in the cold, and 0.23 eV at 300 K. The two states' parabolas cross 3.0 eV up, which is the classical barrier to capture without light. Any error in DD-RSH-CAM's gap passes into these energies. Stiff modes rule the phonons' mean energy, so the Huang–Rhys factor is a lower bound. This isn't the light of a transition within Ni's own d or f shells, which wasn't calculated. This hybrid's light, as it's calculated here, wasn't checked against measurement.", "Where Ni has a partly filled d or f shell, its levels are less sure, since its starting structures and spins come from semilocal functionals, and a hybrid too can misplace such a shell.", "These further numbers aren't settled. By DD-RSH-CAM's own states, at +4, +3, +2, +1, 0, −1 and −2, (+1/0) lies 0.32 eV inside the conduction band."]}, "run_times": ["HSE06 single point, with a search for lower states, in our DFT code, 2 runs (48 to 49 atoms): 164 to 190 s each on 8 vCPUs (AMD EPYC, Intel Xeon).", "HSE06 relaxation, with a search for lower states, in our DFT code, 10 runs (48 to 49 atoms): 118 to 2,208 s each on 8 vCPUs (AMD EPYC, Intel Xeon).", "HSE06 band edges of the host in our DFT code, 2 runs (8 atoms): 23 to 24 s each on 16 vCPUs (Intel Xeon).", "HSE06 relaxation of the host's own cell in our DFT code (8 atoms): 13 s on 8 vCPUs (AMD EPYC).", "DD-RSH-CAM single point, with a search for lower states, in our DFT code, 2 runs (48 to 49 atoms): 425 to 5,255 s each on 8 vCPUs (Intel Xeon).", "DD-RSH-CAM relaxation, with a search for lower states, in our DFT code, 11 runs (48 to 49 atoms): 200 to 24,714 s each on 8 vCPUs (AMD EPYC, Intel Xeon).", "DD-RSH-CAM band edges of the host in our DFT code, 2 runs (8 atoms): 14 to 15 s each on 16 vCPUs (AMD EPYC).", "DD-RSH-CAM relaxation of the host's own cell in our DFT code (8 atoms): 19 s on 8 vCPUs (AMD EPYC).", "HSE06 single point of a reference in our DFT code (1 atoms): 94 s on 8 vCPUs (AMD EPYC).", "r²SCAN single point, with a search for lower states, in our DFT code, 4 runs (48 to 49 atoms): 41 to 214 s each on 8 vCPUs (AMD EPYC, Intel Xeon).", "r²SCAN single point of a reference in our DFT code (1 atoms): 4 s on 8 vCPUs (AMD EPYC).", "G₀W₀ of the host in our DFT code (8 atoms): 10 s on 16 vCPUs (AMD EPYC).", "G₀W₀ of a doped supercell in our DFT code (49 atoms): 72 s on 16 vCPUs (AMD EPYC)."]}